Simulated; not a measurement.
{"formula": "KTlSeO4", "space_group": "Cmcm", "property": "band gap", "method": {"name": "HSE06, without phonons or spin–orbit coupling, but for the values that name the coupling", "program": "dft", "known_error": "In our tests on 56 compounds of Tl, Pb or Bi, HSE06 without spin–orbit coupling missed the measured gap by 0.5 eV on average, and was usually too wide."}, "notes": ["HSE06's band edges were sought on its k-mesh, at points where the ground state's bands lie at or near their edges, and where its own levels pointed to a narrower gap. So a place that symmetry doesn't fix is usually taken from those bands, and is only rough.", "The change that spin–orbit coupling makes to the gap is from HSE06 made self-consistent with it.", "In our tests on 16 gaps under 4 eV, HSE06 with the coupling was 0.2 eV narrower than measured on average, and it can be 1 eV narrower in an ionic crystal.", "Coordinates of k are in the reciprocal axes of the conventional cell."], "structure": {"cell": {"a": 6.217, "b": 10.297, "c": 8.195}, "sites": [["K", "4a", 0, 0, 0], ["Tl", "4c", 0, 0.3136, 0.25], ["Se", "4c", 0, 0.6514, 0.25], ["O", "8f", 0, 0.2559, 0.5868], ["O", "8g", 0.2149, 0.5559, 0.25]], "relaxed_in": "r²SCAN", "starting_structure": "a calculated one, made by putting other elements into a structure from the Materials Project or the Crystallography Open Database and relaxing it with the learned potential PET-OMat"}, "values": {"band_gap_eV": 5.03, "gap_type": "indirect", "valence_top_at": "zone-boundary point k = (0, 1, 0.5)", "conduction_bottom_at": "near k = (0.5, 0.5, 0.44)", "least_direct_gap_eV": 5.2, "least_direct_gap_at": "zone-boundary point k = (0, 1, 0.5)", "band_gap_with_spin_orbit_eV": 4.78, "least_direct_gap_with_spin_orbit_eV": 4.82}, "ground_state": {"method": "r²SCAN", "program": "dft", "energy_above_hull_meV_per_atom": 10, "band_gap_eV": 4.23, "band_gap_with_spin_orbit_eV": 3.99, "magnetic_order": "none"}, "run_times": {"this_property": ["HSE06 single point with band energies, 2 runs (14 atoms): 8 s (18 k-points, bands at 3 k-points) and 10 s (3×3×3 k-mesh, bands at 6 k-points) on 16 vCPUs (AMD EPYC).", "HSE06+SOC single point with band energies (14 atoms, 18 k-points, bands at 3 k-points): 67 s on 16 vCPUs (Intel Xeon).", "Together these used 23 vCPU-minutes."]}}